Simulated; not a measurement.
{"formula": "LaY2Pt2", "space_group": "P4/mbm", "property": "plasma frequency and Fermi velocity", "method": {"name": "r²SCAN", "program": "The DFT code and BoltzTraP2 26.3.1", "known_error": "In our tests on 28 metals, its plasma frequencies missed the measured ones by 13% in the median and were mostly too high, most of all in the magnets Fe and FeSn, at 1.7 and 2.6 times the measured."}, "notes": ["BoltzTraP2 interpolated the bands from 1440 irreducible k-points. The sums over the Fermi surface are at 300 K, without spin–orbit coupling. The plasma frequency is Drude's, unscreened. All electrons are taken to have one mean free path λ, which isn't calculated. Correlations that make electrons heavier are left out."], "structure": {"cell": {"a": 7.858, "c": 3.996}, "sites": [["La", "2a", 0, 0, 0], ["Y", "4h", 0.1561, 0.6561, 0.5], ["Pt", "4g", 0.3637, 0.8637, 0]], "relaxed_in": "r²SCAN", "starting_structure": "a calculated one from the Alexandria database"}, "values": {"plasma_frequency_eV": 3.08, "rms_fermi_velocity_1e5_m_per_s": 3.04, "resistivity_times_mean_free_path_1e-16_ohm_m2": 17.1, "lowest_plasma_frequency_eV": 3.05, "highest_plasma_frequency_eV": 3.14, "resistivity_times_mean_free_path_along_best_axis_1e-16_ohm_m2": 15.6, "resistivity_times_mean_free_path_along_worst_axis_1e-16_ohm_m2": 18.0}, "ground_state": {"method": "r²SCAN", "program": "dft", "energy_above_hull_meV_per_atom": 93, "magnetic_order": "none"}, "notes_on_the_results": {"notes": ["The plasma frequency is 3.05 eV in the ab plane and 3.14 along c, with a root mean square of 3.08. On their own k-mesh, these sums have 0.97 states per eV and atom at the Fermi level.", "The resistivity times λ is 18.0 × 10⁻¹⁶ Ω m² in the ab plane and 15.6 along c, with a harmonic mean of 17.1."]}, "run_times": {"this_property": ["r²SCAN single point with band energies (10 atoms, 180 k-points, bands at 42 k-points): 11 s on 4 vCPUs (AMD EPYC).", "r²SCAN single point with band energies, 9 runs (10 atoms, 180 k-points): from 14 s (bands at 320 k-points) to 43 s (bands at 720 k-points) on 16 vCPUs, summing to 3.5 min.", "BoltzTraP2, band interpolation and Boltzmann transport, 5 runs (10 atoms, 8 bands): from 2 s (96 irreducible k-points) to 14 s (1,440 irreducible k-points) on 4 vCPUs (AMD EPYC), summing to 27 s.", "Together these used 58 vCPU-minutes."]}}